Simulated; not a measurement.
{"formula": "Mg2Pd3Hg", "space_group": "Cmmm", "property": "electric field gradients and quadrupole couplings", "method": {"name": "r²SCAN", "program": "our DFT code", "known_error": "These runs use's own PAW data, which differ from the ground state's."}, "notes": ["The gradients are for atoms at rest. Vzz is the tensor's principal value of largest size. A coupling is the size of eQVzz/h, for the isotope's tabulated quadrupole moment Q (Stone, IAEA, INDC(NDS)-0833, 2021). A site's number counts its element's sites in the structure's order.", "Spin–orbit coupling is left out, which can move the gradients at and beside Hg. In our tests it moved some heavy elements' by next to nothing, and Bi's in Bi₂Se₃ by over half.", "We haven't compared a gradient at Hg with measurement, so the known error doesn't cover it."], "caution": "Some of these results are doubtful; see the notes after them.", "values": {"sites": {"Mg": {"Vzz_1e21_V_per_m2": -0.82, "asymmetry": 0.35, "isotope": "25Mg", "quadrupole_coupling_size_MHz": 3.93, "highest_NQR_line_MHz": 1.15}, "Pd1": {"Vzz_1e21_V_per_m2": -4.19, "asymmetry": 0.63, "isotope": "105Pd", "quadrupole_coupling_size_MHz": 66.8, "highest_NQR_line_MHz": 18.8}, "Pd2": {"Vzz_1e21_V_per_m2": 6.04, "asymmetry": 0.38, "isotope": "105Pd", "quadrupole_coupling_size_MHz": 96.5, "highest_NQR_line_MHz": 28.2}, "Hg": {"Vzz_1e21_V_per_m2": 6.73, "asymmetry": 0.44, "Vzz_axis": "along b", "isotope": "201Hg", "quadrupole_coupling_size_MHz": 62.9, "highest_NQR_line_MHz": 32.5}}}, "structure": {"cell": {"a": 4.224, "b": 12.734, "c": 3.628}, "sites": [["Mg", "4i", 0, 0.335, 0], ["Pd", "2c", 0.5, 0, 0.5], ["Pd", "4j", 0, 0.1718, 0.5], ["Hg", "2a", 0, 0, 0]], "relaxed_in": "r²SCAN", "starting_structure": "a calculated one from the Alexandria database"}, "ground_state": {"method": "r²SCAN", "program": "our DFT code", "energy_above_hull_meV_per_atom": 6, "magnetic_order": "none"}, "notes_on_the_results": {"notes": ["At Hg, a coarser mesh of k-points changes the gradient by 5%.", "The gradient at Pd1 and Pd2 is what is left of large parts that cancel. In our repeats of gradients over 0.3 × 10²¹ V/m² that passed our other checks, our DFT code's and VASP's sizes differed by over a quarter at 3 of 36 sites of Pd.", "At Mg, Pd1 and Pd2, a coarser mesh of k-points may change the gradient by up to a quarter, or by 0.04 × 10²¹ V/m² where it is small."]}, "run_times": {"this_property": ["Our DFT code, r²SCAN single point with electric field gradients (6 atoms, 4,200 k-points): 64 s on 4 vCPUs (Intel Xeon).", "Our DFT code, r²SCAN single point with electric field gradients on a coarser k-mesh as a check (6 atoms, 1,800 k-points): 21 s on 4 vCPUs (Intel Xeon).", "Together these used 5.7 vCPU-minutes."]}}